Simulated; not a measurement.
{"material": "amorphous Dy₀.₈Ta₀.₂O₁.₇ on GaN", "family": "amorphous insulators on GaN and silicon carbide", "design": {"channel": "GaN", "host": "Dy", "guest": "Ta", "share": 0.2, "nitrogen": 0}, "what": "one periodic stack of amorphous Dy₀.₈Ta₀.₂O₁.₇ and GaN(0001), with two interfaces", "formula": "Dy32Ga120Ta8H18N120O77", "method": "Quenched from the melt with the learned potential PET-MAD, and partly relaxed in r²SCAN (our DFT code) with the channel's inner planes held. The barriers use this stack's line-up, HSE06 edges for the channel, and dielectric-dependent PBE0 edges for the vibrating glass. The channel is two mirrored halves, whose backs are capped with hydrogen and face each other across a gap.", "check_against_measurements": {"summary": "Barriers for holes were compared with 18 photoemission values from three groups, mostly of simple oxides on GaN. A change of insulator within one group's values was 0.63 eV off, against 1.03 eV for predicting no change, but among the metal oxides alone it was hardly better than predicting no change. Barriers for electrons failed the same check (1.6 eV off, no better than no change), and oxynitrides, the interface's own dipole and the other properties are unchecked.", "properties": {"barrier for holes": {"bar": "missed, with an error in a change of 0.63 eV, where 0.5 was allowed and predicting no change gives 1.03", "least_change_taken_as_resolved": "0.65 eV"}}, "failed": {"barrier for electrons": "an error in a change of 1.63 eV, against a bar of 0.50 and 1.60 for predicting no change"}}, "known_limit": "Against 12 measured cases on GaN and SiC, ten of this method's conduction edges were within about 0.8 eV, as often high as low. MgO's was about 3 eV too low, and that of an oxide of Al and Ti 1.5 eV too high. So a change in the barrier for electrons between insulators was no better than predicting none. Where our DFT code holds a lanthanide's 4f shell in the core, it uses pslibrary's PAW files with an added f projector. That projector was set by agreement with VASP, so a repeat in VASP isn't wholly independent.", "caveats": ["The learned potential treated Dy as Y. DFT has Dy with its 4f shell in the core, so the edges leave out any 4f levels.", "By our own rule, a cell is partly crystallised if its cations' strongest Bragg peak is over half a perfect crystal's. Glassy ones have 0.15 to 0.4 of it, and some lie between.", "The hybrid's gaps of these glasses can miss those of real films by about 2 eV either way. Silica's is 9.9 eV against a measured 8.9 (Afanas'ev and Stesmans, 2000), and MgO's barriers on GaN are 2.3 eV for holes and 0.1 for electrons, against a measured 1.2 and 2.8 (Supardan and colleagues, 2019)."], "quench_ps": 13.8, "partly_crystallised": false, "strongest_bragg_peak_of_the_cations": 0.294, "barriers_ev": {"electrons": 1.644, "holes": 0.959}, "r2scan_gap_at_one_k_point_ev": 2.236, "largest_force_left_ev_angstrom": 0.513, "structure_from_learned_potential": {"lattice_angstrom": [[9.567, 5.524, 0.0], [-9.567, 5.524, 0.0], [0.0, 0.0, 46.531]], "sites_fractional": [["Ga", 0.9895, 0.4879, 0.6044], ["Ga", 0.1576, 0.829, 0.6065], ["Ga", 0.9961, 0.0022, 0.6042], ["Ga", 0.1718, 0.3385, 0.6015], ["Ga", 0.3222, 0.6668, 0.6055], ["Ga", 0.3295, 0.1655, 0.5959], ["Ga", 0.4957, 0.5028, 0.604], ["Ga", 0.6623, 0.8332, 0.5959], ["Ga", 0.4982, 0.008, 0.6051], ["Ga", 0.6651, 0.3408, 0.6042], ["Ga", 0.8295, 0.6705, 0.6045], ["Ga", 0.8262, 0.1648, 0.6003], ["N", 0.1562, 0.6638, 0.5905], ["N", 0.3256, 0.9949, 0.59], ["N", 0.163, 0.1657, 0.5883], ["N", 0.3347, 0.5086, 0.5888], ["N", 0.4943, 0.8366, 0.5913], ["N", 0.4959, 0.3355, 0.5895], ["N", 0.6624, 0.666, 0.5885], ["N", 0.8303, 0.9983, 0.5878], ["N", 0.6613, 0.1722, 0.5889], ["N", 0.8307, 0.5043, 0.5898], ["N", 0.9974, 0.836, 0.5904], ["N", 0.9989, 0.3285, 0.5882], ["Ga", 0.1646, 0.666, 0.5483], ["Ga", 0.3317, 0.9969, 0.5471], ["Ga", 0.1646, 0.1664, 0.5462], ["Ga", 0.334, 0.5019, 0.5473], ["Ga", 0.4969, 0.8332, 0.5473], ["Ga", 0.5016, 0.3353, 0.5468], ["Ga", 0.6668, 0.6651, 0.5465], ["Ga", 0.8348, 0.0009, 0.546], ["Ga", 0.6655, 0.1677, 0.5473], ["Ga", 0.8338, 0.5009, 0.5479], ["Ga", 0.0002, 0.8334, 0.5482], ["Ga", 0.0003, 0.3337, 0.5468], ["N", 0.0, 0.5, 0.5334], ["N", 0.1667, 0.8333, 0.5334], ["N", 0.0, 0.0, 0.5334], ["N", 0.1667, 0.3333, 0.5334], ["N", 0.3333, 0.6667, 0.5334], ["N", 0.3333, 0.1667, 0.5334], ["N", 0.5, 0.5, 0.5334], ["N", 0.6667, 0.8333, 0.5334], ["N", 0.5, 0.0, 0.5334], ["N", 0.6667, 0.3333, 0.5334], ["N", 0.8333, 0.6667, 0.5334], ["N", 0.8333, 0.1667, 0.5334], ["Ga", 0.0, 0.5, 0.4914], ["Ga", 0.1667, 0.8333, 0.4914], ["Ga", 0.0, 0.0, 0.4914], ["Ga", 0.1667, 0.3333, 0.4914], ["Ga", 0.3333, 0.6667, 0.4914], ["Ga", 0.3333, 0.1667, 0.4914], ["Ga", 0.5, 0.5, 0.4914], ["Ga", 0.6667, 0.8333, 0.4914], ["Ga", 0.5, 0.0, 0.4914], ["Ga", 0.6667, 0.3333, 0.4914], ["Ga", 0.8333, 0.6667, 0.4914], ["Ga", 0.8333, 0.1667, 0.4914], ["N", 0.1667, 0.6667, 0.4776], ["N", 0.3333, 1.0, 0.4776], ["N", 0.1667, 0.1667, 0.4776], ["N", 0.3333, 0.5, 0.4776], ["N", 0.5, 0.8333, 0.4776], ["N", 0.5, 0.3333, 0.4776], ["N", 0.6667, 0.6667, 0.4776], ["N", 0.8333, 1.0, 0.4776], ["N", 0.6667, 0.1667, 0.4776], ["N", 0.8333, 0.5, 0.4776], ["N", 0.0, 0.8333, 0.4776], ["N", 1.0, 0.3333, 0.4776], ["Ga", 0.1667, 0.6667, 0.4355], ["Ga", 0.3333, 1.0, 0.4355], ["Ga", 0.1667, 0.1667, 0.4355], ["Ga", 0.3333, 0.5, 0.4355], ["Ga", 0.5, 0.8333, 0.4355], ["Ga", 0.5, 0.3333, 0.4355], ["Ga", 0.6667, 0.6667, 0.4355], ["Ga", 0.8333, 1.0, 0.4355], ["Ga", 0.6667, 0.1667, 0.4355], ["Ga", 0.8333, 0.5, 0.4355], ["Ga", 0.0, 0.8333, 0.4355], ["Ga", 1.0, 0.3333, 0.4355], ["N", 0.0, 0.5, 0.4218], ["N", 0.1667, 0.8333, 0.4218], ["N", 0.0, 0.0, 0.4218], ["N", 0.1667, 0.3333, 0.4218], ["N", 0.3333, 0.6667, 0.4218], ["N", 0.3333, 0.1667, 0.4218], ["N", 0.5, 0.5, 0.4218], ["N", 0.6667, 0.8333, 0.4218], ["N", 0.5, 0.0, 0.4218], ["N", 0.6667, 0.3333, 0.4218], ["N", 0.8333, 0.6667, 0.4218], ["N", 0.8333, 0.1667, 0.4218], ["Ga", 0.0, 0.5, 0.3797], ["Ga", 0.1667, 0.8333, 0.3797], ["Ga", 0.0, 0.0, 0.3797], ["Ga", 0.1667, 0.3333, 0.3797], ["Ga", 0.3333, 0.6667, 0.3797], ["Ga", 0.3333, 0.1667, 0.3797], ["Ga", 0.5, 0.5, 0.3797], ["Ga", 0.6667, 0.8333, 0.3797], ["Ga", 0.5, 0.0, 0.3797], ["Ga", 0.6667, 0.3333, 0.3797], ["Ga", 0.8333, 0.6667, 0.3797], ["Ga", 0.8333, 0.1667, 0.3797], ["N", 0.1667, 0.6667, 0.366], ["N", 0.3333, 1.0, 0.366], ["N", 0.1667, 0.1667, 0.366], ["N", 0.3333, 0.5, 0.366], ["N", 0.5, 0.8333, 0.366], ["N", 0.5, 0.3333, 0.366], ["N", 0.6667, 0.6667, 0.366], ["N", 0.8333, 1.0, 0.366], ["N", 0.6667, 0.1667, 0.366], ["N", 0.8333, 0.5, 0.366], ["N", 0.0, 0.8333, 0.366], ["N", 1.0, 0.3333, 0.366], ["H", 0.3333, 1.0, 0.344], ["H", 0.1667, 0.1667, 0.344], ["H", 0.3333, 0.5, 0.344], ["H", 0.5, 0.8333, 0.344], ["H", 0.6667, 0.6667, 0.344], ["H", 0.6667, 0.1667, 0.344], ["H", 0.8333, 0.5, 0.344], ["H", 0.0, 0.8333, 0.344], ["H", 1.0, 0.3333, 0.344], ["Ga", 0.0073, 0.5017, 0.0007], ["Ga", 0.1722, 0.8313, 0.0017], ["Ga", 0.0013, 0.9994, 0.9985], ["Ga", 0.1791, 0.3336, 0.9989], ["Ga", 0.3425, 0.6719, 0.0015], ["Ga", 0.3335, 0.1629, 0.0003], ["Ga", 0.5084, 0.5026, 0.0001], ["Ga", 0.6699, 0.8349, 0.0018], ["Ga", 0.5063, 0.0061, 0.0], ["Ga", 0.6764, 0.3416, 0.9999], ["Ga", 0.8425, 0.6707, 0.0007], ["Ga", 0.8347, 0.1661, 0.9979], ["N", 0.1726, 0.6656, 0.0149], ["N", 0.3377, 0.0009, 0.014], ["N", 0.1687, 0.1652, 0.0138], ["N", 0.3409, 0.5027, 0.0133], ["N", 0.505, 0.8392, 0.0148], ["N", 0.5029, 0.3321, 0.0131], ["N", 0.6723, 0.6669, 0.0141], ["N", 0.8374, 0.0032, 0.0136], ["N", 0.6732, 0.1727, 0.0137], ["N", 0.8427, 0.5045, 0.0145], ["N", 0.0076, 0.837, 0.0143], ["N", 0.0077, 0.3327, 0.0118], ["Ga", 0.1671, 0.6663, 0.0564], ["Ga", 0.3342, 0.0003, 0.0559], ["Ga", 0.1664, 0.166, 0.0555], ["Ga", 0.334, 0.5, 0.0556], ["Ga", 0.5007, 0.8345, 0.0562], ["Ga", 0.5005, 0.3329, 0.0554], ["Ga", 0.6674, 0.6664, 0.0559], ["Ga", 0.8346, 0.0012, 0.0554], ["Ga", 0.668, 0.1676, 0.0554], ["Ga", 0.8346, 0.5006, 0.056], ["Ga", 0.0009, 0.8343, 0.0558], ["Ga", 0.0008, 0.3326, 0.0548], ["N", 0.0, 0.5, 0.0696], ["N", 0.1667, 0.8333, 0.0696], ["N", 0.0, 0.0, 0.0696], ["N", 0.1667, 0.3333, 0.0696], ["N", 0.3333, 0.6667, 0.0696], ["N", 0.3333, 0.1667, 0.0696], ["N", 0.5, 0.5, 0.0696], ["N", 0.6667, 0.8333, 0.0696], ["N", 0.5, 0.0, 0.0696], ["N", 0.6667, 0.3333, 0.0696], ["N", 0.8333, 0.6667, 0.0696], ["N", 0.8333, 0.1667, 0.0696], ["Ga", 0.0, 0.5, 0.1116], ["Ga", 0.1667, 0.8333, 0.1116], ["Ga", 0.0, 0.0, 0.1116], ["Ga", 0.1667, 0.3333, 0.1116], ["Ga", 0.3333, 0.6667, 0.1116], ["Ga", 0.3333, 0.1667, 0.1116], ["Ga", 0.5, 0.5, 0.1116], ["Ga", 0.6667, 0.8333, 0.1116], ["Ga", 0.5, 0.0, 0.1116], ["Ga", 0.6667, 0.3333, 0.1116], ["Ga", 0.8333, 0.6667, 0.1116], ["Ga", 0.8333, 0.1667, 0.1116], ["N", 0.1667, 0.6667, 0.1254], ["N", 0.3333, 1.0, 0.1254], ["N", 0.1667, 0.1667, 0.1254], ["N", 0.3333, 0.5, 0.1254], ["N", 0.5, 0.8333, 0.1254], ["N", 0.5, 0.3333, 0.1254], ["N", 0.6667, 0.6667, 0.1254], ["N", 0.8333, 1.0, 0.1254], ["N", 0.6667, 0.1667, 0.1254], ["N", 0.8333, 0.5, 0.1254], ["N", 0.0, 0.8333, 0.1254], ["N", 1.0, 0.3333, 0.1254], ["Ga", 0.1667, 0.6667, 0.1674], ["Ga", 0.3333, 1.0, 0.1674], ["Ga", 0.1667, 0.1667, 0.1674], ["Ga", 0.3333, 0.5, 0.1674], ["Ga", 0.5, 0.8333, 0.1674], ["Ga", 0.5, 0.3333, 0.1674], ["Ga", 0.6667, 0.6667, 0.1674], ["Ga", 0.8333, 1.0, 0.1674], ["Ga", 0.6667, 0.1667, 0.1674], ["Ga", 0.8333, 0.5, 0.1674], ["Ga", 0.0, 0.8333, 0.1674], ["Ga", 1.0, 0.3333, 0.1674], ["N", 0.0, 0.5, 0.1812], ["N", 0.1667, 0.8333, 0.1812], ["N", 0.0, 0.0, 0.1812], ["N", 0.1667, 0.3333, 0.1812], ["N", 0.3333, 0.6667, 0.1812], ["N", 0.3333, 0.1667, 0.1812], ["N", 0.5, 0.5, 0.1812], ["N", 0.6667, 0.8333, 0.1812], ["N", 0.5, 0.0, 0.1812], ["N", 0.6667, 0.3333, 0.1812], ["N", 0.8333, 0.6667, 0.1812], ["N", 0.8333, 0.1667, 0.1812], ["Ga", 0.0, 0.5, 0.2233], ["Ga", 0.1667, 0.8333, 0.2233], ["Ga", 0.0, 0.0, 0.2233], ["Ga", 0.1667, 0.3333, 0.2233], ["Ga", 0.3333, 0.6667, 0.2233], ["Ga", 0.3333, 0.1667, 0.2233], ["Ga", 0.5, 0.5, 0.2233], ["Ga", 0.6667, 0.8333, 0.2233], ["Ga", 0.5, 0.0, 0.2233], ["Ga", 0.6667, 0.3333, 0.2233], ["Ga", 0.8333, 0.6667, 0.2233], ["Ga", 0.8333, 0.1667, 0.2233], ["N", 0.1667, 0.6667, 0.237], ["N", 0.3333, 1.0, 0.237], ["N", 0.1667, 0.1667, 0.237], ["N", 0.3333, 0.5, 0.237], ["N", 0.5, 0.8333, 0.237], ["N", 0.5, 0.3333, 0.237], ["N", 0.6667, 0.6667, 0.237], ["N", 0.8333, 1.0, 0.237], ["N", 0.6667, 0.1667, 0.237], ["N", 0.8333, 0.5, 0.237], ["N", 0.0, 0.8333, 0.237], ["N", 1.0, 0.3333, 0.237], ["H", 0.3333, 1.0, 0.2589], ["H", 0.1667, 0.1667, 0.2589], ["H", 0.3333, 0.5, 0.2589], ["H", 0.5, 0.8333, 0.2589], ["H", 0.6667, 0.6667, 0.2589], ["H", 0.6667, 0.1667, 0.2589], ["H", 0.8333, 0.5, 0.2589], ["H", 0.0, 0.8333, 0.2589], ["H", 1.0, 0.3333, 0.2589], ["O", 0.4065, 0.9487, 0.7832], ["Dy", 0.0005, 0.2217, 0.6605], ["Dy", 0.2426, 0.8172, 0.8711], ["Ta", 0.6555, 0.5188, 0.8686], ["Dy", 0.6677, 0.5203, 0.6717], ["O", 0.4908, 0.0422, 0.643], ["O", 0.5788, 0.0785, 0.8935], ["O", 0.3501, 0.7714, 0.9095], ["O", 0.1921, 0.0409, 0.691], ["O", 0.7264, 0.5932, 0.9051], ["O", 0.2031, 0.3408, 0.6399], ["Dy", 0.6909, 0.2022, 0.6658], ["O", 0.5304, 0.6824, 0.6964], ["O", 0.5321, 0.795, 0.8082], ["Ta", 0.5785, 0.162, 0.7289], ["Dy", 0.6037, 0.948, 0.8506], ["Dy", 0.9513, 0.3509, 0.866], ["O", 0.8116, 0.8855, 0.7785], ["O", 0.2424, 0.3386, 0.8101], ["Ta", 0.462, 0.151, 0.8777], ["O", 0.9829, 0.2234, 0.7764], ["O", 0.9712, 0.8946, 0.9054], ["O", 0.8419, 0.1433, 0.8511], ["O", 0.4213, 0.0087, 0.848], ["O", 0.4946, 0.5593, 0.7859], ["Dy", 0.3428, 0.5197, 0.6681], ["O", 0.6975, 0.0658, 0.8052], ["O", 0.3542, 0.6944, 0.9616], ["O", 0.1208, 0.8131, 0.8336], ["O", 0.3492, 0.3721, 0.7024], ["O", 0.1703, 0.5114, 0.9148], ["Ta", 0.1844, 0.2699, 0.7727], ["O", 0.2874, 0.0155, 0.8953], ["Dy", 0.8196, 0.2873, 0.789], ["O", 0.9909, 0.982, 0.9596], ["O", 0.6749, 0.0635, 0.7476], ["O", 0.6203, 0.2523, 0.7666], ["O", 0.0378, 0.2196, 0.8929], ["O", 0.0398, 0.7672, 0.7568], ["O", 0.6328, 0.3389, 0.8653], ["Dy", 0.7966, 0.8022, 0.9345], ["O", 0.0852, 0.7116, 0.9117], ["Ta", 0.3082, 0.1948, 0.7156], ["Dy", 0.3578, 0.5896, 0.8865], ["Dy", 0.252, 0.7952, 0.7497], ["O", 0.4865, 0.2298, 0.6975], ["O", 0.1137, 0.4324, 0.6908], ["O", 0.8558, 0.8705, 0.7097], ["Dy", 0.9948, 0.3161, 0.7277], ["O", 0.6851, 0.879, 0.9011], ["O", 0.7095, 0.3786, 0.9612], ["Ta", 0.3814, 0.3287, 0.9387], ["Dy", 0.0266, 0.3042, 0.9341], ["O", 0.6562, 0.8242, 0.963], ["O", 0.1122, 0.0667, 0.7868], ["Dy", 0.3389, 0.9564, 0.6791], ["O", 0.9936, 0.0226, 0.6431], ["O", 0.3129, 0.1533, 0.9595], ["O", 0.624, 0.5083, 0.7337], ["O", 0.5031, 0.5394, 0.8575], ["Dy", 0.9818, 0.9312, 0.7488], ["Ta", 0.5585, 0.9277, 0.7791], ["Dy", 0.454, 0.5651, 0.7362], ["Dy", 0.5671, 0.4126, 0.7766], ["O", 0.3835, 0.7411, 0.8541], ["O", 0.9622, 0.4313, 0.6421], ["O", 0.1903, 0.4642, 0.8552], ["O", 0.8138, 0.6918, 0.6431], ["O", 0.3562, 0.2739, 0.7572], ["O", 0.9196, 0.4309, 0.824], ["O", 0.212, 0.3288, 0.9589], ["Dy", 0.0873, 0.6065, 0.671], ["O", 0.665, 0.3627, 0.6436], ["O", 0.7388, 0.3125, 0.7113], ["O", 0.1173, 0.158, 0.733], ["O", 0.7645, 0.8797, 0.8401], ["O", 0.3665, 0.2092, 0.8497], ["O", 0.8656, 0.3572, 0.9094], ["Dy", 0.9987, 0.6367, 0.8036], ["O", 0.0345, 0.517, 0.9601], ["O", 0.5093, 0.517, 0.643], ["O", 0.7822, 0.576, 0.7849], ["O", 0.9049, 0.6258, 0.6916], ["Dy", 0.5409, 0.8791, 0.9345], ["O", 0.8603, 0.1449, 0.6976], ["Dy", 0.8661, 0.5396, 0.9316], ["O", 0.2932, 0.66, 0.6444], ["Dy", 0.9743, 0.8563, 0.6716], ["O", 0.2001, 0.6561, 0.7891], ["O", 0.3338, 0.381, 0.9039], ["O", 0.2355, 0.7631, 0.7036], ["Dy", 0.9101, 0.0536, 0.8113], ["O", 0.3654, 0.0477, 0.7331], ["Dy", 0.1427, 0.9494, 0.9338], ["Dy", 0.8472, 0.5606, 0.7363], ["O", 0.9346, 0.4424, 0.7555], ["O", 0.5228, 0.0287, 0.9607], ["O", 0.1863, 0.8153, 0.9622], ["Dy", 0.6757, 0.9115, 0.7106], ["O", 0.5586, 0.0261, 0.6981], ["O", 0.8005, 0.1325, 0.6386], ["O", 0.4923, 0.2653, 0.9155], ["O", 0.0728, 0.0707, 0.844], ["Dy", 0.2305, 0.028, 0.8211], ["Dy", 0.6673, 0.208, 0.9342], ["Dy", 0.9014, 0.9988, 0.8777], ["O", 0.5051, 0.4821, 0.9595], ["Dy", 0.3215, 0.5894, 0.8132], ["O", 0.4923, 0.7903, 0.748], ["Dy", 0.6937, 0.7127, 0.8082], ["Dy", 0.2199, 0.2806, 0.8604], ["O", 0.1464, 0.8248, 0.647], ["Ta", 0.1971, 0.6671, 0.9379], ["O", 0.2237, 0.434, 0.7524], ["O", 0.8307, 0.1765, 0.9582], ["O", 0.859, 0.6822, 0.9616], ["O", 0.7859, 0.6231, 0.842]]}, "structure_after_r2scan": {"lattice_angstrom": [[9.567, 5.524, 0.0], [-9.567, 5.524, 0.0], [0.0, 0.0, 46.531]], "sites_fractional": [["Ga", 0.9906, 0.4863, 0.6041], ["Ga", 0.156, 0.825, 0.6067], ["Ga", 0.994, 0.9996, 0.6045], ["Ga", 0.1689, 0.3338, 0.6017], ["Ga", 0.3209, 0.662, 0.6067], ["Ga", 0.3285, 0.1638, 0.5966], ["Ga", 0.4939, 0.4984, 0.603], ["Ga", 0.6618, 0.8314, 0.5966], ["Ga", 0.4962, 0.004, 0.6054], ["Ga", 0.6638, 0.3365, 0.6061], ["Ga", 0.8274, 0.6675, 0.6046], ["Ga", 0.8216, 0.1627, 0.6], ["N", 0.1573, 0.6617, 0.5906], ["N", 0.3239, 0.9925, 0.5902], ["N", 0.1616, 0.1623, 0.5882], ["N", 0.3316, 0.5046, 0.5889], ["N", 0.4925, 0.8327, 0.5915], ["N", 0.4964, 0.3318, 0.5893], ["N", 0.6613, 0.6642, 0.5884], ["N", 0.8286, 0.997, 0.5879], ["N", 0.6567, 0.1691, 0.5887], ["N", 0.829, 0.5007, 0.5904], ["N", 0.9959, 0.8332, 0.5906], ["N", 0.9966, 0.3249, 0.588], ["Ga", 0.165, 0.6658, 0.5486], ["Ga", 0.3314, 0.9968, 0.5475], ["Ga", 0.1646, 0.1661, 0.5465], ["Ga", 0.3334, 0.5016, 0.5475], ["Ga", 0.4966, 0.8328, 0.5478], ["Ga", 0.5017, 0.3345, 0.5471], ["Ga", 0.6668, 0.6652, 0.5466], ["Ga", 0.8345, 0.0008, 0.5463], ["Ga", 0.6647, 0.1677, 0.5474], ["Ga", 0.8331, 0.5002, 0.5484], ["Ga", 0.0, 0.8332, 0.5485], ["Ga", 0.0001, 0.3331, 0.5469], ["N", 0.0, 0.5, 0.5334], ["N", 0.1667, 0.8333, 0.5334], ["N", 0.0, 0.0, 0.5334], ["N", 0.1667, 0.3333, 0.5334], ["N", 0.3333, 0.6667, 0.5334], ["N", 0.3333, 0.1667, 0.5334], ["N", 0.5, 0.5, 0.5334], ["N", 0.6667, 0.8333, 0.5334], ["N", 0.5, 0.0, 0.5334], ["N", 0.6667, 0.3333, 0.5334], ["N", 0.8333, 0.6667, 0.5334], ["N", 0.8333, 0.1667, 0.5334], ["Ga", 0.0, 0.5, 0.4914], ["Ga", 0.1667, 0.8333, 0.4914], ["Ga", 0.0, 0.0, 0.4914], ["Ga", 0.1667, 0.3333, 0.4914], ["Ga", 0.3333, 0.6667, 0.4914], ["Ga", 0.3333, 0.1667, 0.4914], ["Ga", 0.5, 0.5, 0.4914], ["Ga", 0.6667, 0.8333, 0.4914], ["Ga", 0.5, 0.0, 0.4914], ["Ga", 0.6667, 0.3333, 0.4914], ["Ga", 0.8333, 0.6667, 0.4914], ["Ga", 0.8333, 0.1667, 0.4914], ["N", 0.1667, 0.6667, 0.4776], ["N", 0.3333, 1.0, 0.4776], ["N", 0.1667, 0.1667, 0.4776], ["N", 0.3333, 0.5, 0.4776], ["N", 0.5, 0.8333, 0.4776], ["N", 0.5, 0.3333, 0.4776], ["N", 0.6667, 0.6667, 0.4776], ["N", 0.8333, 1.0, 0.4776], ["N", 0.6667, 0.1667, 0.4776], ["N", 0.8333, 0.5, 0.4776], ["N", 0.0, 0.8333, 0.4776], ["N", 1.0, 0.3333, 0.4776], ["Ga", 0.1667, 0.6667, 0.4355], ["Ga", 0.3333, 1.0, 0.4355], ["Ga", 0.1667, 0.1667, 0.4355], ["Ga", 0.3333, 0.5, 0.4355], ["Ga", 0.5, 0.8333, 0.4355], ["Ga", 0.5, 0.3333, 0.4355], ["Ga", 0.6667, 0.6667, 0.4355], ["Ga", 0.8333, 1.0, 0.4355], ["Ga", 0.6667, 0.1667, 0.4355], ["Ga", 0.8333, 0.5, 0.4355], ["Ga", 0.0, 0.8333, 0.4355], ["Ga", 1.0, 0.3333, 0.4355], ["N", 0.0, 0.5, 0.4218], ["N", 0.1667, 0.8333, 0.4218], ["N", 0.0, 0.0, 0.4218], ["N", 0.1667, 0.3333, 0.4218], ["N", 0.3333, 0.6667, 0.4218], ["N", 0.3333, 0.1667, 0.4218], ["N", 0.5, 0.5, 0.4218], ["N", 0.6667, 0.8333, 0.4218], ["N", 0.5, 0.0, 0.4218], ["N", 0.6667, 0.3333, 0.4218], ["N", 0.8333, 0.6667, 0.4218], ["N", 0.8333, 0.1667, 0.4218], ["Ga", 0.0, 0.5, 0.3797], ["Ga", 0.1667, 0.8333, 0.3797], ["Ga", 0.0, 0.0, 0.3797], ["Ga", 0.1667, 0.3333, 0.3797], ["Ga", 0.3333, 0.6667, 0.3797], ["Ga", 0.3333, 0.1667, 0.3797], ["Ga", 0.5, 0.5, 0.3797], ["Ga", 0.6667, 0.8333, 0.3797], ["Ga", 0.5, 0.0, 0.3797], ["Ga", 0.6667, 0.3333, 0.3797], ["Ga", 0.8333, 0.6667, 0.3797], ["Ga", 0.8333, 0.1667, 0.3797], ["N", 0.1667, 0.6667, 0.366], ["N", 0.3333, 1.0, 0.366], ["N", 0.1667, 0.1667, 0.366], ["N", 0.3333, 0.5, 0.366], ["N", 0.5, 0.8333, 0.366], ["N", 0.5, 0.3333, 0.366], ["N", 0.6667, 0.6667, 0.366], ["N", 0.8333, 1.0, 0.366], ["N", 0.6667, 0.1667, 0.366], ["N", 0.8333, 0.5, 0.366], ["N", 0.0, 0.8333, 0.366], ["N", 1.0, 0.3333, 0.366], ["H", 0.3333, 1.0, 0.344], ["H", 0.1667, 0.1667, 0.344], ["H", 0.3333, 0.5, 0.344], ["H", 0.5, 0.8333, 0.344], ["H", 0.6667, 0.6667, 0.344], ["H", 0.6667, 0.1667, 0.344], ["H", 0.8333, 0.5, 0.344], ["H", 0.0, 0.8333, 0.344], ["H", 1.0, 0.3333, 0.344], ["Ga", 0.006, 0.5011, 0.0004], ["Ga", 0.171, 0.8307, 0.0013], ["Ga", 1.0, 0.9985, 0.9988], ["Ga", 0.1767, 0.3329, 0.9989], ["Ga", 0.3404, 0.6706, 0.001], ["Ga", 0.3317, 0.1627, 0.9997], ["Ga", 0.5067, 0.5016, 0.9999], ["Ga", 0.6681, 0.8333, 0.0022], ["Ga", 0.5048, 0.0054, 0.9998], ["Ga", 0.6745, 0.3399, 0.9997], ["Ga", 0.8418, 0.6701, 0.001], ["Ga", 0.8325, 0.1646, 0.9976], ["N", 0.1713, 0.6649, 0.0147], ["N", 0.3364, 0.0008, 0.0136], ["N", 0.1679, 0.1652, 0.0137], ["N", 0.3396, 0.5021, 0.0131], ["N", 0.5028, 0.838, 0.0147], ["N", 0.5014, 0.3314, 0.0129], ["N", 0.6711, 0.6653, 0.0142], ["N", 0.8358, 0.0022, 0.0137], ["N", 0.6719, 0.1716, 0.0136], ["N", 0.8415, 0.503, 0.0143], ["N", 0.0073, 0.8365, 0.0145], ["N", 0.006, 0.3319, 0.0116], ["Ga", 0.1669, 0.6663, 0.0562], ["Ga", 0.334, 0.0004, 0.0557], ["Ga", 0.1663, 0.166, 0.0554], ["Ga", 0.3339, 0.5, 0.0555], ["Ga", 0.5002, 0.8345, 0.0561], ["Ga", 0.5002, 0.3327, 0.0553], ["Ga", 0.6671, 0.6661, 0.056], ["Ga", 0.8343, 0.0012, 0.0554], ["Ga", 0.6678, 0.1674, 0.0553], ["Ga", 0.8344, 0.5004, 0.0559], ["Ga", 0.001, 0.8343, 0.0559], ["Ga", 0.0005, 0.3325, 0.0547], ["N", 0.0, 0.5, 0.0696], ["N", 0.1667, 0.8333, 0.0696], ["N", 0.0, 0.0, 0.0696], ["N", 0.1667, 0.3333, 0.0696], ["N", 0.3333, 0.6667, 0.0696], ["N", 0.3333, 0.1667, 0.0696], ["N", 0.5, 0.5, 0.0696], ["N", 0.6667, 0.8333, 0.0696], ["N", 0.5, 0.0, 0.0696], ["N", 0.6667, 0.3333, 0.0696], ["N", 0.8333, 0.6667, 0.0696], ["N", 0.8333, 0.1667, 0.0696], ["Ga", 0.0, 0.5, 0.1116], ["Ga", 0.1667, 0.8333, 0.1116], ["Ga", 0.0, 0.0, 0.1116], ["Ga", 0.1667, 0.3333, 0.1116], ["Ga", 0.3333, 0.6667, 0.1116], ["Ga", 0.3333, 0.1667, 0.1116], ["Ga", 0.5, 0.5, 0.1116], ["Ga", 0.6667, 0.8333, 0.1116], ["Ga", 0.5, 0.0, 0.1116], ["Ga", 0.6667, 0.3333, 0.1116], ["Ga", 0.8333, 0.6667, 0.1116], ["Ga", 0.8333, 0.1667, 0.1116], ["N", 0.1667, 0.6667, 0.1254], ["N", 0.3333, 1.0, 0.1254], ["N", 0.1667, 0.1667, 0.1254], ["N", 0.3333, 0.5, 0.1254], ["N", 0.5, 0.8333, 0.1254], ["N", 0.5, 0.3333, 0.1254], ["N", 0.6667, 0.6667, 0.1254], ["N", 0.8333, 1.0, 0.1254], ["N", 0.6667, 0.1667, 0.1254], ["N", 0.8333, 0.5, 0.1254], ["N", 0.0, 0.8333, 0.1254], ["N", 1.0, 0.3333, 0.1254], ["Ga", 0.1667, 0.6667, 0.1674], ["Ga", 0.3333, 1.0, 0.1674], ["Ga", 0.1667, 0.1667, 0.1674], ["Ga", 0.3333, 0.5, 0.1674], ["Ga", 0.5, 0.8333, 0.1674], ["Ga", 0.5, 0.3333, 0.1674], ["Ga", 0.6667, 0.6667, 0.1674], ["Ga", 0.8333, 1.0, 0.1674], ["Ga", 0.6667, 0.1667, 0.1674], ["Ga", 0.8333, 0.5, 0.1674], ["Ga", 0.0, 0.8333, 0.1674], ["Ga", 1.0, 0.3333, 0.1674], ["N", 0.0, 0.5, 0.1812], ["N", 0.1667, 0.8333, 0.1812], ["N", 0.0, 0.0, 0.1812], ["N", 0.1667, 0.3333, 0.1812], ["N", 0.3333, 0.6667, 0.1812], ["N", 0.3333, 0.1667, 0.1812], ["N", 0.5, 0.5, 0.1812], ["N", 0.6667, 0.8333, 0.1812], ["N", 0.5, 0.0, 0.1812], ["N", 0.6667, 0.3333, 0.1812], ["N", 0.8333, 0.6667, 0.1812], ["N", 0.8333, 0.1667, 0.1812], ["Ga", 0.0, 0.5, 0.2233], ["Ga", 0.1667, 0.8333, 0.2233], ["Ga", 0.0, 0.0, 0.2233], ["Ga", 0.1667, 0.3333, 0.2233], ["Ga", 0.3333, 0.6667, 0.2233], ["Ga", 0.3333, 0.1667, 0.2233], ["Ga", 0.5, 0.5, 0.2233], ["Ga", 0.6667, 0.8333, 0.2233], ["Ga", 0.5, 0.0, 0.2233], ["Ga", 0.6667, 0.3333, 0.2233], ["Ga", 0.8333, 0.6667, 0.2233], ["Ga", 0.8333, 0.1667, 0.2233], ["N", 0.1667, 0.6667, 0.237], ["N", 0.3333, 1.0, 0.237], ["N", 0.1667, 0.1667, 0.237], ["N", 0.3333, 0.5, 0.237], ["N", 0.5, 0.8333, 0.237], ["N", 0.5, 0.3333, 0.237], ["N", 0.6667, 0.6667, 0.237], ["N", 0.8333, 1.0, 0.237], ["N", 0.6667, 0.1667, 0.237], ["N", 0.8333, 0.5, 0.237], ["N", 0.0, 0.8333, 0.237], ["N", 1.0, 0.3333, 0.237], ["H", 0.3333, 1.0, 0.2589], ["H", 0.1667, 0.1667, 0.2589], ["H", 0.3333, 0.5, 0.2589], ["H", 0.5, 0.8333, 0.2589], ["H", 0.6667, 0.6667, 0.2589], ["H", 0.6667, 0.1667, 0.2589], ["H", 0.8333, 0.5, 0.2589], ["H", 0.0, 0.8333, 0.2589], ["H", 1.0, 0.3333, 0.2589], ["O", 0.4631, 0.9402, 0.7642], ["Dy", 0.9865, 0.22, 0.6595], ["Dy", 0.2334, 0.8184, 0.8707], ["Ta", 0.65, 0.5179, 0.8702], ["Dy", 0.6633, 0.5248, 0.6723], ["O", 0.4786, 0.0249, 0.6437], ["O", 0.5743, 0.08, 0.8913], ["O", 0.3447, 0.7694, 0.9089], ["O", 0.1835, 0.0222, 0.6918], ["O", 0.7207, 0.5904, 0.9067], ["O", 0.196, 0.3264, 0.6398], ["Dy", 0.6668, 0.1789, 0.6692], ["O", 0.5427, 0.6412, 0.6922], ["O", 0.5201, 0.7794, 0.805], ["Ta", 0.5585, 0.1162, 0.7342], ["Dy", 0.5726, 0.9348, 0.8434], ["Dy", 0.9588, 0.3694, 0.8659], ["O", 0.7907, 0.8799, 0.7792], ["O", 0.22, 0.3125, 0.8108], ["Ta", 0.4555, 0.1514, 0.8777], ["O", 0.9769, 0.2174, 0.7746], ["O", 0.9664, 0.9017, 0.9051], ["O", 0.8842, 0.1927, 0.8408], ["O", 0.4073, 0.0115, 0.8459], ["O", 0.497, 0.5397, 0.7883], ["Dy", 0.3381, 0.4972, 0.6678], ["O", 0.6931, 0.0497, 0.8035], ["O", 0.3468, 0.6883, 0.9612], ["O", 0.1104, 0.8158, 0.8339], ["O", 0.3454, 0.3529, 0.7021], ["O", 0.16, 0.5104, 0.9123], ["Ta", 0.1782, 0.2673, 0.7716], ["O", 0.2824, 0.0123, 0.8956], ["Dy", 0.824, 0.2818, 0.7945], ["O", 0.9867, 0.9782, 0.96], ["O", 0.7137, 0.0605, 0.7446], ["O", 0.6162, 0.2265, 0.7702], ["O", 0.0202, 0.2185, 0.8923], ["O", 0.029, 0.7641, 0.7571], ["O", 0.6237, 0.3379, 0.8643], ["Dy", 0.7948, 0.8004, 0.9353], ["O", 0.0775, 0.7112, 0.9116], ["Ta", 0.2999, 0.1747, 0.717], ["Dy", 0.3537, 0.593, 0.8841], ["Dy", 0.2432, 0.7989, 0.7498], ["O", 0.4729, 0.1864, 0.7004], ["O", 0.0769, 0.3992, 0.6935], ["O", 0.8549, 0.8537, 0.7092], ["Dy", 0.9235, 0.2681, 0.7275], ["O", 0.6827, 0.8735, 0.9039], ["O", 0.7044, 0.3729, 0.9609], ["Ta", 0.3735, 0.3282, 0.9382], ["Dy", 0.0205, 0.3065, 0.9339], ["O", 0.6497, 0.8166, 0.9637], ["O", 0.0994, 0.0545, 0.7872], ["Dy", 0.3281, 0.9384, 0.6795], ["O", 0.9848, 0.0155, 0.6432], ["O", 0.3065, 0.1526, 0.9589], ["O", 0.6255, 0.4832, 0.7345], ["O", 0.5089, 0.5524, 0.8575], ["Dy", 0.9705, 0.925, 0.7494], ["Ta", 0.6106, 0.9064, 0.7729], ["Dy", 0.4603, 0.5383, 0.7359], ["Dy", 0.5722, 0.3971, 0.7777], ["O", 0.3727, 0.7457, 0.8526], ["O", 0.9733, 0.428, 0.641], ["O", 0.1905, 0.4687, 0.8528], ["O", 0.8073, 0.6896, 0.643], ["O", 0.3547, 0.2768, 0.7571], ["O", 0.9159, 0.4485, 0.8258], ["O", 0.2058, 0.3289, 0.9586], ["Dy", 0.0791, 0.5881, 0.6732], ["O", 0.661, 0.3513, 0.6455], ["O", 0.7236, 0.2686, 0.715], ["O", 0.1127, 0.1486, 0.7339], ["O", 0.7519, 0.8877, 0.8409], ["O", 0.3546, 0.2134, 0.852], ["O", 0.8582, 0.3553, 0.9094], ["Dy", 0.9954, 0.6435, 0.8036], ["O", 0.0317, 0.5131, 0.9596], ["O", 0.5007, 0.5008, 0.6415], ["O", 0.7778, 0.5818, 0.7861], ["O", 0.8986, 0.6095, 0.6913], ["Dy", 0.534, 0.8701, 0.9353], ["O", 0.83, 0.1105, 0.6923], ["Dy", 0.8603, 0.5358, 0.9318], ["O", 0.2924, 0.6467, 0.6458], ["Dy", 0.9752, 0.85, 0.6711], ["O", 0.1997, 0.6681, 0.789], ["O", 0.3244, 0.3815, 0.9035], ["O", 0.2263, 0.7471, 0.705], ["Dy", 0.9127, 0.054, 0.8119], ["O", 0.3366, 0.035, 0.7389], ["Dy", 0.1365, 0.946, 0.9335], ["Dy", 0.8507, 0.5612, 0.7372], ["O", 0.916, 0.43, 0.7578], ["O", 0.5187, 0.0248, 0.9605], ["O", 0.1826, 0.8123, 0.9618], ["Dy", 0.6698, 0.8798, 0.7038], ["O", 0.5307, 0.9832, 0.7017], ["O", 0.7861, 0.1331, 0.6379], ["O", 0.4865, 0.2662, 0.915], ["O", 0.0594, 0.0609, 0.8464], ["Dy", 0.2152, 0.0341, 0.8235], ["Dy", 0.6613, 0.2026, 0.9334], ["Dy", 0.8839, 0.9965, 0.8788], ["O", 0.4995, 0.4787, 0.9594], ["Dy", 0.3104, 0.5708, 0.8073], ["O", 0.5604, 0.7673, 0.7433], ["Dy", 0.6824, 0.6991, 0.8115], ["Dy", 0.2006, 0.2763, 0.8606], ["O", 0.1407, 0.812, 0.647], ["Ta", 0.1918, 0.6652, 0.9369], ["O", 0.2471, 0.454, 0.7599], ["O", 0.8254, 0.1737, 0.9579], ["O", 0.8596, 0.6803, 0.9622], ["O", 0.7845, 0.6267, 0.845]]}, "definitions": "The barrier for holes is the channel's valence edge less the insulator's, and that for electrons is the insulator's conduction edge less the channel's. By our own rule, the glass's valence edge passes over one filled level for every 20 anions, which in oxides usually puts it 0.2 to 0.7 eV under the highest, and with nitrogen can put it further. Its conduction edge passes over up to as many empty levels that are spread over fewer than ten atoms.", "run_times": ["r²SCAN and HSE06 on the channel's crystal in our DFT code (4 atoms): 11 s on 16 vCPUs (Intel Xeon).", "melt, quench and vibrations of the glass with PET-MAD, 6 runs (97 atoms): 867 to 1,412 s each on 4 vCPUs (Intel Xeon).", "r²SCAN relaxation of the glass in our DFT code, 6 runs (97 atoms): 192 to 1,013 s each on 16 vCPUs (Intel Xeon).", "levels of the glass in our DFT code, once with HSE06 and twice with dielectric-dependent PBE0, 6 runs (97 atoms): 287 to 488 s each on 16 vCPUs (Intel Xeon).", "melt and quench of the insulator on the channel with PET-MAD, 10 runs (285 atoms): 912 to 1,509 s each on 16 vCPUs (AMD EPYC, Intel Xeon).", "r²SCAN relaxation of the stack in our DFT code, 10 runs (375 atoms): 426 to 1,205 s each on 16 vCPUs (Intel Xeon)."]}